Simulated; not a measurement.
{"guest": "Si", "face": "CsCl-type RuSi(110)", "about": "Si in place of Ru, from the face inwards. That bears on whether it gathers at the face of a growing film of RuSi, or is buried in it. The face was cut from the crystal with a = 2.93 Å, with Ru and Si outermost.", "method": "Plane-wave PAW DFT in VASP 6.6.1, with its usual datasets at 450 eV. rev-vdW-DF2 made the structures, from the proposals of the learned potential PET-MAD. RPBE, BEEF-vdW and r²SCAN+rVV10 are single points on those, with all lengths scaled to each one's own lattice. The face is an ideal one, in a small cell with no other defect, and energies are electronic unless they say otherwise. The slab is Ru36Si36, 10.4 Å thick with its lowest 24 atoms held, in a cell of 0.73 nm² by 23.9 Å. Its k-mesh is 3×3 for structures and 4×4 shifted for energies, which are extrapolated from a Gaussian smearing of 0.2 eV, and have a dipole correction. The slab's runs have no spin, and each state was tested for a magnet from one start in rev-vdW-DF2. Against rev-vdW-DF2's, lengths are +0.6% in RPBE, +0.3% in BEEF-vdW, -0.6% in r²SCAN+rVV10. The guest is counted from solid Si, and the atom that it replaces from solid Ru, which needn't be in equilibrium with this compound.", "search": "One Ru atom was replaced in each of 3 of its planes. At each site, PET-MAD relaxed 32 starts up to 1.5 Å off the site, and DFT the lowest one or two that stayed within 2.4 Å of it and left the other atoms on theirs. Any structure in which whole planes of the film had slid was set aside, even if lower, since these values are for the unfaulted film. The guest may be lower between the atoms, on top of the face, or where a neighbour has filled the site, none of which is sought here, and nor is any barrier.", "known_errors": ["Our check against measurements, mostly quoted ones, had only lone atoms in pure metals, with no halogen and only two on a lattice site. It added the interstitials' zero-point energies. For the deepest H's energy against the enthalpy of solution in the bulk, in 14 cases (H), rev-vdW-DF2 was off by a mean 0.11 eV (24% of their mean size), and by 21% in the changes between them, which met our mark. The first figure is 42% in RPBE, 52% in BEEF-vdW and 23% in r²SCAN+rVV10. For the face's state against the deepest, beside the enthalpy of segregation, in 15 cases (C, S, Si and H), rev-vdW-DF2 was off by a mean 0.29 eV (23% of their mean size), and by 56% in the changes between them, which missed our mark. The first figure is 25% in RPBE, 25% in BEEF-vdW and 30% in r²SCAN+rVV10. Those on a lattice site were off by 0.70 eV (50%) and 0.75 eV (79%), against measurements that we had marked beforehand as weak.", "In random samples, the differences between a case's states and tops moved by a mean 0.01 eV (1% of their mean size) and at most 0.10 eV, in 174 cases, with two more k-points each way in rev-vdW-DF2. Lone atoms' formation energies then moved by a mean 0.01 eV (1% of their mean size) and at most 0.14 eV, in 171 cases. The Bader charges' grid wasn't tested.", "Our DFT code, a second code with its own datasets, differed on the energies between states and tops by a mean 0.02 eV (1% of their mean size) and at most 0.14 eV, in 122 cases, and in r²SCAN+rVV10 by a mean 0.02 eV (1% of their mean size) and at most 0.15 eV, in 122 cases. It didn't repeat the formation energies.", "On lattice sites, a larger slab moved those differences in rev-vdW-DF2 by a mean 0.11 eV (13% of their mean size) and at most 0.53 eV, in 18 cases, and the formation energies by a mean 0.09 eV (5% of their mean size) and at most 0.59 eV, in 20 cases.", "Between the atoms, a larger slab moved those differences in rev-vdW-DF2 by a mean 0.08 eV (4% of their mean size) and at most 0.37 eV, in 9 cases, and the formation energies by a mean 0.05 eV (4% of their mean size) and at most 0.20 eV, in 9 cases.", "With three times the starts, on the same potential, 1 of 119 states and 1 of 15 tops were new or over 0.05 eV lower."], "sites": [{"site_under_the_outermost_atoms_Å": 0.2, "the_guest_lies": "in the site", "formation_energy_eV": {"rev-vdW-DF2": 1.65, "RPBE": 1.74, "BEEF-vdW": 1.85, "r²SCAN+rVV10": 1.96, "range": "0.31 eV, 17% of their mean size", "signs": "agree"}, "energy_over_that_at_4.2_Å_eV": {"rev-vdW-DF2": -1.73, "RPBE": -1.6, "BEEF-vdW": -1.62, "r²SCAN+rVV10": -1.88, "range": "0.28 eV, 16% of their mean size", "signs": "agree"}, "in_rev-vdW-DF2": {"move_off_the_site_Å": 0.02, "height_over_the_clean_face's_outermost_atoms_Å": -0.19, "nearest_neighbours_Å": {"Ru": [2.56, 2.57, 2.77, 2.77], "Si": [2.58, 2.59, 2.7, 2.72, 2.74, 2.76]}, "bader_charge_e": 0.21, "largest_move_of_a_film_atom_Å": 0.37, "it_and_its_neighbours_Å": "Si 0.00 0.00 -0.19; Ru -0.88 2.41 -0.13; Ru 0.88 -2.42 -0.13; Si 0.51 -1.44 -2.27; Si -0.52 1.44 -2.27; Si -1.54 -2.19 0.11; Si 1.54 2.21 0.13; Si 2.63 -0.73 0.03; Si -2.65 0.74 0.05; Ru -1.84 -0.65 -2.16; Ru 1.84 0.65 -2.16"}}, {"site_under_the_outermost_atoms_Å": 2.2, "the_guest_lies": "in the site", "formation_energy_eV": {"rev-vdW-DF2": 2.46, "RPBE": 2.48, "BEEF-vdW": 2.59, "r²SCAN+rVV10": 2.86, "range": "0.40 eV, 15% of their mean size", "signs": "agree"}, "energy_over_that_at_4.2_Å_eV": {"rev-vdW-DF2": -0.92, "RPBE": -0.87, "BEEF-vdW": -0.88, "r²SCAN+rVV10": -0.98, "range": "0.11 eV, 12% of their mean size", "signs": "agree"}, "in_rev-vdW-DF2": {"move_off_the_site_Å": 0.27, "height_over_the_clean_face's_outermost_atoms_Å": -2.0, "nearest_neighbours_Å": {"Ru": [2.42, 2.44, 2.67], "Si": [2.56, 2.58, 2.62, 2.65, 2.7, 2.74, 2.86]}, "bader_charge_e": 0.42, "largest_move_of_a_film_atom_Å": 0.5, "it_and_its_neighbours_Å": "Si 0.00 0.00 -2.00; Ru 1.66 0.44 -0.29; Ru -1.58 -0.72 -0.28; Si 1.55 2.04 -2.14; Si -2.51 0.60 -2.12; Si -0.43 1.23 -4.27; Si -1.36 -2.27 -2.14; Ru -0.91 2.51 -2.21; Si 2.54 -0.91 -2.13; Si 0.56 -1.54 -4.19; Si -0.57 1.56 0.34"}}, {"site_under_the_outermost_atoms_Å": 4.2, "the_guest_lies": "in the site", "formation_energy_eV": {"rev-vdW-DF2": 3.38, "RPBE": 3.34, "BEEF-vdW": 3.47, "r²SCAN+rVV10": 3.84, "range": "0.50 eV, 14% of their mean size", "signs": "agree"}, "in_rev-vdW-DF2": {"move_off_the_site_Å": 0.19, "height_over_the_clean_face's_outermost_atoms_Å": -4.06, "nearest_neighbours_Å": {"Si": [2.59, 2.6, 2.6, 2.61, 2.61, 2.62, 2.69, 2.69], "Ru": [2.63, 2.63, 2.89, 2.92, 3.04, 3.04]}, "bader_charge_e": 0.12, "largest_move_of_a_film_atom_Å": 0.17, "it_and_its_neighbours_Å": "Si 0.00 0.00 -4.06; Si 1.48 2.12 -4.23; Si -1.47 -2.14 -4.23; Si -0.52 1.46 -1.96; Si 0.53 -1.47 -1.96; Si -2.51 0.71 -4.23; Si 2.51 -0.73 -4.23; Ru -1.83 -0.66 -2.29; Ru 1.84 0.64 -2.29; Si -0.49 1.38 -6.31; Si 0.50 -1.39 -6.31; Ru -0.97 2.72 -4.23; Ru 0.98 -2.75 -4.23; Ru -1.93 -0.69 -6.29; Ru 1.94 0.68 -6.29"}}], "doubts": ["Some of these results are doubtful; see the notes after them."], "notes_on_the_results": {"doubts": ["The state at 2.2 Å isn't the lowest that was found. A structure with one of the film's atoms moved by over 1.5 Å lies 0.25 eV lower, in rev-vdW-DF2 on the structures' mesh, and such structures weren't sought for themselves."]}, "run_times": ["rev-vdW-DF2 single points on a crystal at several volumes in VASP, 3 runs (2 atoms): 370 to 395 s each on 16 vCPUs (AMD EPYC).", "RPBE single points on a crystal at several volumes in VASP, 3 runs (2 atoms): 23 to 45 s each on 16 vCPUs (AMD EPYC).", "BEEF-vdW single points on a crystal at several volumes in VASP, 3 runs (2 atoms): 384 to 431 s each on 16 vCPUs (AMD EPYC).", "r²SCAN+rVV10 single points on a crystal at several volumes in VASP, 3 runs (2 atoms): 89 to 367 s each on 16 vCPUs (AMD EPYC).", "a search with the learned potential PET-MAD, 4 runs (72 atoms): 54 to 145 s each on 16 vCPUs (AMD EPYC).", "rev-vdW-DF2 relaxation of a slab in VASP, with the learned potential PET-MAD choosing the steps, 6 runs (72 atoms): 981 to 1,351 s each on 16 vCPUs (AMD EPYC, Intel Xeon).", "rev-vdW-DF2 single point on a slab in VASP, with Bader's charges by critic2, 4 runs (72 atoms): 574 to 801 s each on 16 vCPUs (AMD EPYC, Intel Xeon).", "RPBE, BEEF-vdW and r²SCAN+rVV10 single points on a slab in VASP, 4 runs (72 atoms): 2,076 to 3,710 s each on 16 vCPUs (AMD EPYC, Intel Xeon).", "rev-vdW-DF2 test for spin in VASP, 4 runs (72 atoms): 1,572 to 4,299 s each on 16 vCPUs (AMD EPYC, Intel Xeon)."]}